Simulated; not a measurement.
{"fragment": "Ti(NH)I3", "formula": "TiHNI3", "face": "TiN(100)", "about": "Part of a network of reactions for the thermal atomic layer deposition of TiN on itself. The slab was cut from the crystal at rev-vdW-DF2's lattice (a = 4.230 Å), and is 6.4 Å thick, with its lowest 50% of atoms held and N and Ti outermost. In rev-vdW-DF2 it had the lowest surface energy of 6 endings with the film's own formula, of 6 low-index faces that aren't polar, each in its smallest cell. In rev-vdW-DF2's tests of this slab with Cl, CO and an adatom, a finer k-mesh than the energies' moved an energy of adsorption by up to 0.03 eV (1.4%), a wider cell (where the site was the same) by 0.010 eV (0.5%), and more held layers by 0.12 eV (6.2%), where the percentages are of those energies' mean size. Its low work function can bring the program's warning of density in the vacuum, but 7.5 Å more vacuum moved the energies of NH₃, NH₂ and Br by under 0.001 eV (0.1% of their binding). Vibrations are taken on a rigid slab, so by the reduced mass the stretch of a bond to one of its N, other than H's, can be a quarter or more too low.", "method": "Plane-wave PAW DFT. rev-vdW-DF2 made the structures and vibrations, from starts that learned potentials proposed, and r²SCAN+rVV10, optB88-vdW and RPBE are single points on those structures. optB88-vdW is close kin to rev-vdW-DF2, so their agreement shows little, and RPBE has no dispersion, so it binds large fragments too weakly. A star marks what is adsorbed. Each fragment is alone in its cell on a clean face, where a film that grows is crowded and rough. Energies are electronic, with no zero-point energy unless they say so. The slab is Ti48N48, with its lowest 48 atoms held, in a cell of 1.07 nm² by 25 Å, with a dipole correction. Its k-mesh is 2×2 shifted for structures and 3×3 for energies, which are extrapolated from a Gaussian smearing of 0.2 eV. Each energy had a search for lower electronic states. rev-vdW-DF2's also tested for a magnet, and the other methods have spin only where it found one. Free molecules and solids were relaxed in rev-vdW-DF2 too, in cells and meshes of their own, and each method has one cutoff for them and the slab. Atoms count as bonded within 1.22 times the sum of their covalent radii plus 0.1 Å, and hollows of different stacking aren't told apart. Wavenumbers are with the slab held still, so by the reduced mass the stretch of a bond to one of its atoms is too low, by up to about half where that atom is much the lighter.", "search": "The learned potential PET-MAD relaxed 112 starts, which were made by docking it at random sites. It then tried 96 changes to the lowest. Another learned potential relaxed 144 more starts. DFT relaxed 3 of the proposed structures. Its state came from none of those searches' starts, but from a second search or a saddle's descent.", "known_errors": ["Against 9 binding energies of H, O and small molecules on Ru, Rh and Ir, derived from measurements, the mean absolute error was 0.33 eV (29% of the mean size) in rev-vdW-DF2, 0.49 (43%) in r²SCAN+rVV10, 0.33 (29%) in optB88-vdW and 0.29 (25%) in RPBE. In rev-vdW-DF2, all of them were too strong. RPBE's error is mostly that of NH₃ and two alkanes, which it binds too weakly or not at all. In rev-vdW-DF2, 7 differences between them of over 0.2 eV (0.61 on average) were 25% off, and 100% had the right sign. So rev-vdW-DF2 missed our pass mark (0.2 eV and 25%, with differences under 50% off and 85% right in sign). Trends between faces are barely tested. No measured case had a halogen, a precursor or a large ligand, or was on Mo or a compound.", "In all 26 whole reactions that were checked against tabulated enthalpies (of metal halides, carbonyls and RuO₄), all four methods put the way from the gaseous precursor to the film too far uphill, by a mean 1.6 to 1.9 eV a molecule (47% to 57% of the mean size). Their spread doesn't show this error, and how it's shared among the steps is unknown.", "A random 75 early fragments were searched again, about three times as hard and from another seed. In rev-vdW-DF2 that found a state over 0.1 eV lower (3% of a mean formation energy) in 6 of them, by at most 0.8 eV. The larger ones among them had had about 50 to 65 starts on PET-MAD, where later ones have 112."], "first_starts_that_became_something_else_on_PET-MAD": {"Ti(NH)I2* + I*": 5, "TiI3* + NH*": 3}, "formation_energy_eV": {"reaction": "Ti(solid) + 3 HI(g) + NH3(g) → Ti(NH)I3* + 2.5 H2(g)", "rev-vdW-DF2": -7.33, "r²SCAN+rVV10": -8.11, "optB88-vdW": -7.77, "RPBE": -5.33, "range": "2.78 eV, 39% of their mean size (0.78 eV without RPBE)", "signs": "agree"}, "in_rev-vdW-DF2": {"bonded": "Ti to 1 N and 4 Ti; I to 1 Ti (×3); N to 1 Ti", "bonds_to_the_slab_Å": {"Ti1–N(s)": [1.98], "Ti1–Ti(s)": [2.83, 3.09, 3.09, 3.19], "I2–Ti(s)": [2.89], "I3–Ti(s)": [2.92], "I4–Ti(s)": [2.92], "N5–Ti(s)": [2.0]}, "own_bonds_Å": {"Ti1–I2": 2.9, "Ti1–I3": 2.78, "Ti1–I4": 2.78, "Ti1–N5": 1.83, "N5–H6": 1.02}, "bader_charge_e": -0.91, "bader_charges_e": {"Ti1": 1.65, "I2": -0.58, "I3": -0.54, "I4": -0.54, "N5": -1.25, "H6": 0.37}, "work_function_eV": {"clean": 3.17, "with_it": 4.41}, "d_band_centre_of_the_bonded_atoms_when_clean_eV": 0.79, "largest_move_of_a_slab_atom_Å": 0.25, "wavenumbers_cm-1": "33 44 55 72 77 85 86 97 111 186 204 238 312 430 475 600 697 3407", "poses_and_their_eV_above_it_on_the_structures_mesh": [["Ti to 1 N and 4 Ti; I to 1 Ti (×3); N to 1 Ti", 0.0], ["Ti to 1 N and 3 Ti; I to 1 Ti (×2); N to 1 Ti", 1.14]], "structure_Å": "Ti1 0.00 0.00 2.11; I2 -0.55 2.75 2.85; I3 2.62 0.57 2.84; I4 -2.64 -0.47 2.84; N5 0.36 -1.80 2.09; H6 0.51 -2.54 2.77; Ti(s) -2.21 -0.24 -0.04; Ti(s) 0.39 -1.95 0.09; Ti(s) -0.47 2.34 -0.01; Ti(s) 2.13 0.63 -0.04; N(s) -0.04 0.19 0.14"}, "run_times": ["a search for a fragment's poses with the learned potential PET-MAD (102 atoms): 435 s on 16 vCPUs (AMD EPYC).", "relaxations with a learned potential, and not DFT (102 atoms): 20 s on one shared H100.", "rev-vdW-DF2 relaxation of a slab, 4 runs (96 to 102 atoms): 72 to 234 s each on 16 vCPUs (AMD EPYC, Intel Xeon).", "rev-vdW-DF2 single point on a slab, with a search for lower electronic states, 3 runs (96 to 102 atoms): 53 to 439 s each on 16 vCPUs (AMD EPYC, Intel Xeon).", "r²SCAN+rVV10 single point on a slab, with a search for lower electronic states, 2 runs (96 to 102 atoms): 141 to 192 s each on 16 vCPUs (AMD EPYC).", "optB88-vdW single point on a slab, with a search for lower electronic states, 2 runs (96 to 102 atoms): 53 to 61 s each on 16 vCPUs (AMD EPYC).", "RPBE single point on a slab, with a search for lower electronic states, 2 runs (96 to 102 atoms): 71 to 125 s each on 16 vCPUs (AMD EPYC, Intel Xeon).", "rev-vdW-DF2 force constants of an adsorbate by finite differences in the DFT code (102 atoms): 566 s on 16 vCPUs (AMD EPYC)."]}